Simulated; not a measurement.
{"formula": "ScFe6Al6", "space_group": "Immm", "property": "plasma frequency and Fermi velocity", "method": {"name": "r²SCAN", "program": "The DFT code and BoltzTraP2 26.3.1", "known_error": "In our tests on 28 metals, its plasma frequencies missed the measured ones by 13% in the median and were mostly too high, most of all in the magnets Fe and FeSn, at 1.7 and 2.6 times the measured."}, "notes": ["BoltzTraP2 interpolated the bands from 4508 irreducible k-points. The sums over the Fermi surface are at 300 K, without spin–orbit coupling. The plasma frequency is Drude's, unscreened. All electrons are taken to have one mean free path λ, which isn't calculated. Correlations that make electrons heavier are left out.", "These are the figures of the magnetic order that is given, and can change much with that order.", "The remaining notes are on the crystal's structure and ground state.", "r²SCAN can give a metal moments that are too large, or that the real one lacks, and can choose the wrong order."], "structure": {"cell": {"a": 4.931, "b": 8.484, "c": 8.528}, "sites": [["Sc", "2a", 0, 0, 0], ["Fe", "4h", 0, 0.2596, 0.5], ["Fe", "8k", 0.25, 0.25, 0.25], ["Al", "4g", 0, 0.3333, 0], ["Al", "4i", 0, 0, 0.3437], ["Al", "4j", 0.5, 0, 0.1854]], "relaxed_in": "r²SCAN", "starting_structure": "a calculated one from the Materials Project"}, "values": {"plasma_frequency_eV": 3.36, "rms_fermi_velocity_1e5_m_per_s": 3.68, "resistivity_times_mean_free_path_1e-16_ohm_m2": 17.9, "lowest_plasma_frequency_eV": 2.3, "highest_plasma_frequency_eV": 4.71, "resistivity_times_mean_free_path_along_best_axis_1e-16_ohm_m2": 9.78, "resistivity_times_mean_free_path_along_worst_axis_1e-16_ohm_m2": 32.9, "spin_polarisation_of_current_percent": 27}, "ground_state": {"method": "r²SCAN", "program": "dft", "energy_above_hull_meV_per_atom": 0, "magnetic_order": "ferromagnetic"}, "notes_on_the_results": {"notes": ["The plasma frequency is 4.71 eV along b, 2.52 along c and 2.30 along a, with a root mean square of 3.36.", "The resistivity times λ is 9.78 × 10⁻¹⁶ Ω m² along b, 28.5 along c and 32.9 along a, with a harmonic mean of 17.9.", "The mean plasma frequency is 2.68 eV for the majority spin and 2.03 eV for the minority spin, which add in squares. In these sums the two spins have 0.23 and 0.21 states per eV and atom, with root-mean-square velocities of 4.08 and 3.19 × 10⁵ m/s. With one relaxation time, the current's spin polarisation is 27%, in favour of the majority spin."]}, "run_times": {"this_property": ["r²SCAN single point with band energies, 19 runs (13 atoms, 576 k-points, spin-polarised): from 18 s (bands at 72 k-points) to 52 s (bands at 501 k-points) on 16 vCPUs (AMD EPYC), summing to 13 min.", "BoltzTraP2, band interpolation and Boltzmann transport, 4 runs (13 atoms, 14 bands): from 8 s (72 irreducible k-points) to 16 s (1,408 irreducible k-points) on 4 vCPUs (AMD EPYC), summing to 43 s.", "BoltzTraP2, band interpolation and Boltzmann transport (13 atoms, 14 bands, 4,508 irreducible k-points): 67 s on 32 vCPUs (Intel Xeon).", "Together these used 4.2 vCPU-hours."]}}